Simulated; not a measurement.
{"formula": "AgVF6", "space_group": "R-3m", "property": "electric field gradients and quadrupole couplings", "method": {"name": "r²SCAN", "program": "dft", "known_error": "In our tests on 74 crystals, 83 quadrupole couplings of various elements lay typically 10% from the measured ones, and within 25% four times in five, though small ones can be far off."}, "notes": ["The gradients are for atoms at rest. Vzz is the tensor's principal value of largest size. A coupling is the size of eQVzz/h, for the isotope's tabulated quadrupole moment Q (Stone, IAEA, INDC(NDS)-0833, 2021).", "The remaining notes are on the crystal's structure and ground state.", "r²SCAN puts Cu's and Ag's filled d levels too high, so such a compound's gap is typically 1 to 2 eV too narrow, and can close."], "caution": "The crystal's structure or ground state is in some doubt; see the notes after the results.", "values": {"sites": {"Ag": {"Vzz_1e21_V_per_m2": 2.87, "asymmetry": 0.0}, "V": {"Vzz_1e21_V_per_m2": -0.4, "asymmetry": 0.0, "Vzz_axis": "along c", "isotope": "51V", "quadrupole_coupling_size_MHz": 0.504, "highest_NQR_line_MHz": 0.108}, "F": {"Vzz_1e21_V_per_m2": 6.78, "asymmetry": 0.42}}}, "structure": {"cell": {"a": 7.071, "c": 6.917}, "sites": [["Ag", "3a", 0, 0, 0], ["V", "3b", 0, 0, 0.5], ["F", "18h", 0.1178, 0.8822, 0.6514]], "relaxed_in": "r²SCAN", "starting_structure": "a calculated one from the Alexandria database"}, "ground_state": {"method": "r²SCAN", "program": "dft", "energy_above_hull_meV_per_atom": 24, "magnetic_order": "none"}, "notes_on_the_results": {"notes": ["By Löwdin's projections, V's d orbitals hold 2.92 electrons, and dxy + dx²−y² − (dxz + dyz)/2 − dz² is 0.00, with z along the axis of Vzz. These counts move charge from anions to cations, so they compare only between sites with like neighbours, and to about 0.03 electron. A positive imbalance makes Vzz more positive, but uneven p orbitals, which aren't counted, often outweigh it.", "The remaining notes are on the crystal's structure and ground state.", "The crystal lies 24 meV per atom above another structure of this formula, one from Alexandria in space group R-3."]}, "run_times": {"this_property": ["r²SCAN single point with electric field gradients (8 atoms, 432 k-points): 12 s on 4 vCPUs (Intel Xeon).", "r²SCAN single point (8 atoms, 432 k-points): 23 s on 4 vCPUs (Intel Xeon).", "Together these used 2.3 vCPU-minutes."]}}